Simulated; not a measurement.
{"formula": "YVO4", "space_group": "I4_1/amd", "property": "Bader charges", "method": {"name": "r²SCAN, with Bader's analysis of the density", "program": "our DFT code", "known_error": "In our tests on over 100 crystals, our DFT code's and VASP's mean charges of an element differed by 0.01 e in the median, and by about 0.3 e at most, in perchlorates, where our DFT code's match a calculation with all the electrons."}, "notes": ["A Bader charge is not an oxidation state: in a salt it's usually smaller, and in an alloy it also counts how the atoms share the space.", "Our own script averages the atoms' charges, and gives any maximum of the density on a bond between two like atoms of a non-metal or metalloid to those atoms.", "The remaining notes are on the crystal's structure and ground state.", "In our tests on thirteen oxides of pentavalent V, the gap in r²SCAN was from 13% narrower than the measured one to 30% wider, and more often wider."], "caution": "The crystal's structure or ground state is in some doubt; see the notes after the results.", "values": {"mean_charges_e": {"Y": 2.32, "V": 2.27, "O": -1.15}, "mean_basin_volumes_Å3": {"Y": 12.0, "V": 7.4, "O": 15.1}}, "structure": {"origin_choice": 2, "cell": {"a": 7.129, "c": 6.284}, "sites": [["Y", "4a", 0, 0.75, 0.125], ["V", "4b", 0, 0.25, 0.375], ["O", "16h", 0, 0.066, 0.2014]], "relaxed_in": "r²SCAN", "starting_structure": "a measured one from the Crystallography Open Database"}, "ground_state": {"method": "r²SCAN", "program": "our DFT code", "energy_above_hull_meV_per_atom": 0, "magnetic_order": "none"}, "notes_on_the_results": {"notes": ["The remaining notes are on the crystal's structure and ground state.", "Only estimates put some other structures of this formula higher, so one may still be lower. They rest on stored DFT results in our DFT code's r²SCAN and our DFT code's r²SCAN+rVV10, shifted by a fit to the scale of our DFT code's r²SCAN. Only the shift depends on structures that a learned potential relaxed."]}, "run_times": {"this_property": ["Our DFT code, r²SCAN single point with Bader charges (12 atoms, 256 k-points): 6 s on 4 vCPUs (AMD EPYC)."]}}